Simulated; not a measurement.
{"formula": "Pt7Cu", "space_group": "Fm-3m", "property": "electric field gradients and quadrupole couplings", "method": {"name": "r²SCAN", "program": "dft", "known_error": "In our tests on 74 crystals, 83 quadrupole couplings of various elements lay typically 10% from the measured ones, and within 25% four times in five, though small ones can be far off."}, "notes": ["The gradients are for atoms at rest. Vzz is the tensor's principal value of largest size. A site's number counts its element's sites in the structure's order.", "Spin–orbit coupling is left out, which can move the gradients at and beside Pt. In our tests it moved some heavy elements' by next to nothing, and Bi's in Bi₂Se₃ by over half."], "structure": {"cell": {"a": 7.806}, "sites": [["Pt", "4a", 0, 0, 0], ["Pt", "24d", 0, 0.25, 0.25], ["Cu", "4b", 0.5, 0.5, 0.5]], "relaxed_in": "r²SCAN", "starting_structure": "a measured one from the Crystallography Open Database"}, "values": {"sites": {"Pt1": {"Vzz_1e21_V_per_m2": 0.0}, "Pt2": {"Vzz_1e21_V_per_m2": null}, "Cu": {"Vzz_1e21_V_per_m2": 0.0}}}, "ground_state": {"method": "r²SCAN", "program": "dft", "energy_above_hull_meV_per_atom": 0, "magnetic_order": "none"}, "notes_on_the_results": {"notes": ["In 10²¹ V/m², Vzz comes out as +0.26 (asymmetry 0.50) at Pt2. That isn't given as a value, since it's what is left of large parts that cancel, on which our codes have disagreed."]}, "run_times": {"this_property": ["r²SCAN single point with electric field gradients, 2 runs (8 atoms): 14 s (12×12×12 k-mesh) and 24 s (15×15×15 k-mesh) on 4 vCPUs (AMD EPYC)."]}}